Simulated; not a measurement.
{"formula": "Ti2MnNiRh2Al2", "space_group": "P-4m2", "property": "a calculation that gave no result", "of": {"calculation": "the spins' linear response", "settings": {"transition": "Curie", "functional": "r2SCAN"}}, "method": {"name": "the spins' linear response, for the crystal as relaxed in r²SCAN", "program": "dft"}, "caution": "The crystal's structure or ground state is in some doubt; see the notes after the results.", "structure": {"cell": {"a": 4.195, "c": 6.02}, "sites": [["Ti", "2g", 0, 0.5, 0.2412], ["Mn", "1a", 0, 0, 0], ["Ni", "1c", 0.5, 0.5, 0.5], ["Rh", "1b", 0.5, 0.5, 0], ["Rh", "1d", 0, 0, 0.5], ["Al", "2g", 0, 0.5, 0.7517]], "relaxed_in": "r²SCAN", "starting_structure": "a calculated one from the Open Quantum Materials Database"}, "ground_state": {"method": "r²SCAN", "program": "dft", "energy_above_hull_meV_per_atom": 0, "magnetic_order": "ferrimagnetic", "kind_of_order_is_decided_in_this_method": false}, "notes_on_the_results": {"notes": ["The calculation in r²SCAN gave no ordering temperature. In this calculation the moments die, so there is nothing to couple.", "The remaining notes are on the crystal's structure and ground state.", "DFT often gives a metal weak moments that the real one lacks, so this one's may not be real."]}, "run_times": {"this_calculation": ["r²SCAN single point (8 atoms, 150 k-points, spin-polarised, light settings): 13 s on 4 vCPUs (AMD EPYC)."]}}